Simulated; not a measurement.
{"formula": "Pd2Ag3Au2", "space_group": "C2/m", "property": "Bader charges", "method": {"name": "r²SCAN, with Bader's analysis of the density", "program": "our DFT code", "known_error": "In our tests on over 100 crystals, our DFT code's and VASP's mean charges of an element differed by 0.01 e in the median, and by about 0.3 e at most, in perchlorates, where our DFT code's match a calculation with all the electrons."}, "notes": ["A Bader charge is not an oxidation state: in a salt it's usually smaller, and in an alloy it also counts how the atoms share the space.", "Our own script averages the atoms' charges, and gives any maximum of the density on a bond between two like atoms of a non-metal or metalloid to those atoms.", "Electrons between the atoms, as in an electride, count as an atom's unless the density has a maximum there.", "The values leave out spin–orbit coupling."], "structure": {"cell": {"a": 9.015, "b": 4.074, "c": 6.389, "beta": 98.43}, "sites": [["Pd", "4i", 0.286, 0, 0.8596], ["Ag", "2a", 0, 0, 0], ["Ag", "4i", 0.1437, 0, 0.4283], ["Au", "4i", 0.4268, 0, 0.2814]], "relaxed_in": "r²SCAN", "starting_structure": "a calculated one from the Alexandria database"}, "values": {"mean_charges_e": {"Pd": -0.06, "Ag": 0.19, "Au": -0.23}, "mean_basin_volumes_Å3": {"Pd": 16.2, "Ag": 15.5, "Au": 18.6}}, "ground_state": {"method": "r²SCAN", "program": "our DFT code", "energy_above_hull_meV_per_atom": 3, "magnetic_order": "none"}, "run_times": {"this_property": ["Our DFT code, r²SCAN single point with Bader charges (7 atoms, 784 k-points): 14 s on 16 vCPUs (AMD EPYC)."]}}